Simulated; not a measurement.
{"material": "amorphous SiO₂/largely crystalline HfO₂ with an oxide layer of 50% Dy and 50% La, at 3.6×10¹⁴ cations/cm²", "family": "thinner and thicker dipole layers between amorphous silica and largely crystalline hafnia", "design": {"dopant": "La", "codopant": "Dy", "share": 50, "cations": 4}, "added_cations_1e14_per_cm2": {"Dy": 1.81, "La": 1.81}, "method": "Learned potentials made this structure. NEP89 quenched the two films, and PET-MAD relaxed them, and then, with every mass set to 25 u, melted the middle of the stack at 5000 K, held it at 3200 K for 4.5 ps, cooled it to 1400 K in 9 ps and then to 100 K, and relaxed it. r²SCAN in our DFT code at 500 eV (PAW, Γ point, dipole correction) then relaxed it for up to 12 steps, towards 0.12 eV/Å. Atoms tagged 0 stayed where the potentials put them, and those tagged 2 moved as one body. The undoped stacks' and crystalline oxides' values were calculated beforehand in our DFT code, with the same PAW files. A threshold shift is the vacuum step of a blank, which is the same stack with a layer of HfO₂, less this stack's. The learned potential is poor for open 4f shells, so it melted Y in place of Dy, and only the DFT relaxation tells the two apart. There Dy is trivalent, with its 4f electrons held in the core, so their levels are left out of the gap. The blank's layer has as many cations as this one. What HSE06 adds to the blank is taken from a blank with eight. No cell was tested for whether bonds still join the silica to the hafnia.", "check_against_measurements": "At this dose the method failed its check. With La, Al and Y, mean shifts from the blank were 0.165 V off, where predicting no shift gives 0.166, though the three came out in the measured order. From the stack with no layer, which wasn't the check's zero, they were 0.05 V off. The measured values were interpolated or scaled from other doses, and the other elements and quantities are unchecked at this one. Measured with Dy alone, in other stacks: about −0.25 V from a 1 nm cap, of which an unknown share reached the interface (Van Elshocht et al., Journal of Vacuum Science and Technology B 27, 209, 2009). Measured with La alone, in other stacks: −55 mV for each 10¹⁴/cm² (Suarez-Segovia et al., IEEE Electron Device Letters), and −0.35 V from a cap of unknown dose (Sato et al., VLSI Symposium 2008).", "limits": "There is no silicon channel, gate metal or fixed charge, and the layer was put at the interface by hand. The potentials have no explicit long-range electrostatics. PET-MAD's energies favour large dipoles more than r²SCAN's do, so it probably exaggerates differences between layers. The slab's free faces can set its gap. The melt's height is fixed by an assumed volume for each oxide, which the added thickness mostly repeats.", "note": "This is one small glass. Its step scatters from glass to glass by 0.6 to 1.2 V, depending on the layer, so only the mean of many is a prediction. A state's shares are as our DFT code divides it among the atoms, and another division would give other shares.", "caution": "Some of these results are doubtful; see the notes after them.", "zero_of_the_shifts": "The blank only adds HfO₂ to HfO₂, which should shift nothing, yet its vacuum step lies 0.21 ± 0.05 V from that of the stack with no layer, for an unknown cause. So the zero of these shifts is unsure by about that much, and those from the blank were mostly more negative than the measured ones.", "threshold_shift_of_all_cells_V": {"mean": -0.312, "standard_error": 0.072, "cells": 128, "mean_from_the_stack_with_no_layer": -0.099}, "r2SCAN": {"vacuum_step_hafnia_less_silica_eV": -0.79, "slab_gap_eV": 4.195, "highest_filled_state_shares": {"Si": 0.0, "O": 0.95, "Hf": 0.05, "Dy": 0.0, "La": 0.0}, "lowest_empty_state_shares": {"Si": 0.0, "O": 0.4, "Hf": 0.6, "Dy": 0.0, "La": 0.0}, "threshold_shift_V": -0.372, "largest_force_left_eV_per_angstrom": 0.087, "dopants": {"Dy": {"effective_coordination_number": 5.63, "oxygen_bond_angstrom": 2.281, "share_of_its_oxygens_on_Si": 0.75, "share_of_its_oxygens_on_Hf": 0.25}, "La": {"effective_coordination_number": 4.34, "oxygen_bond_angstrom": 2.366, "share_of_its_oxygens_on_Si": 0.5, "share_of_its_oxygens_on_Hf": 0.38}}, "Si_O_Si_bridges": 42, "oxygens_on_one_Si": 12, "O_O_bonds": 0}, "structure_from_the_learned_potentials": {"cell_angstrom": [10.5, 10.5, 28.0], "elements": "Si Si O O Si O O Si O Si Si Si O O O O Si Si O O O O Si O O O O O Si O Si O O O O O Si O Si O Si O O O O O O O O O Si O Si Si Si Si O Si O O O O O Si Si O O O O O O Si O Hf O Hf O O O O O O O O O Hf O Hf Hf O O O O O O Hf Hf O Hf Hf O O O O O O Hf Hf O Hf Hf Hf O O Hf O Hf O O Hf O Hf O O Hf Hf O Hf O O O O O O Hf O O O O Hf O Hf O O Dy O Dy La O O O O O La", "tags": "0110000100011010001011010101101001010110101110000001011100011110110101012221211111212112122112121111211222211121222122222222121122211122112211111111111111", "positions_angstrom": [[4.136, 7.156, 6.316], [7.386, 0.244, 11.344], [10.092, 2.219, 17.199], [8.192, 3.64, 8.635], [0.783, 10.255, 5.968], [3.46, 0.611, 9.001], [5.888, 6.121, 8.535], [2.824, 4.84, 12.457], [10.328, 5.417, 7.913], [1.398, 2.364, 6.462], [1.23, 7.497, 5.888], [8.36, 5.336, 12.417], [7.896, 9.356, 10.63], [1.045, 3.868, 6.038], [2.476, 2.815, 9.81], [9.166, 0.664, 8.834], [3.33, 0.616, 7.393], [4.938, 7.411, 8.932], [3.725, 4.846, 13.786], [4.761, 0.127, 6.854], [7.252, 2.968, 16.373], [9.69, 2.729, 13.424], [5.347, 4.935, 7.513], [3.298, 1.08, 11.652], [4.253, 4.158, 8.422], [8.125, 0.441, 12.793], [7.31, 9.97, 7.07], [1.475, 6.664, 9.789], [8.871, 8.055, 10.956], [4.71, 5.647, 6.197], [8.416, 3.099, 10.157], [0.608, 2.029, 7.843], [0.932, 1.259, 5.333], [1.067, 0.678, 10.112], [3.703, 7.352, 7.875], [3.701, 4.626, 11.113], [5.804, 9.42, 7.138], [5.021, 2.536, 10.393], [0.184, 4.009, 13.622], [8.168, 1.87, 6.688], [10.482, 1.523, 9.209], [9.794, 10.191, 6.565], [7.657, 1.73, 10.617], [5.769, 0.176, 11.379], [2.069, 8.742, 11.548], [0.265, 6.257, 5.444], [1.03, 7.616, 7.517], [5.348, 8.243, 6.07], [2.071, 10.156, 6.987], [5.714, 8.797, 8.642], [7.937, 3.423, 7.061], [10.006, 2.667, 10.237], [8.584, 0.428, 7.312], [2.613, 1.242, 10.192], [3.906, 3.599, 9.895], [2.519, 7.384, 10.856], [6.418, 3.913, 6.884], [10.377, 4.962, 6.351], [2.784, 7.264, 5.46], [4.097, 7.358, 10.333], [9.894, 8.65, 12.038], [8.203, 4.324, 11.132], [5.488, 2.21, 13.026], [0.256, 6.779, 8.682], [4.929, 1.533, 11.715], [8.098, 6.824, 11.745], [2.973, 2.084, 6.764], [9.519, 7.486, 9.52], [0.846, 8.879, 5.117], [0.673, 4.088, 15.142], [8.918, 4.305, 6.106], [6.621, 1.447, 16.798], [3.574, 0.404, 22.819], [10.194, 7.402, 21.355], [6.06, 2.152, 21.055], [8.884, 5.608, 18.727], [6.058, 5.651, 21.062], [2.147, 7.264, 18.704], [4.605, 0.361, 19.286], [4.755, 7.3, 19.184], [4.776, 3.884, 19.211], [4.452, 9.008, 17.221], [0.809, 9.15, 21.063], [10.306, 5.616, 17.345], [0.807, 5.653, 21.068], [1.051, 7.262, 16.716], [7.196, 5.919, 17.682], [2.281, 2.153, 22.447], [5.743, 7.534, 17.285], [8.823, 3.901, 22.824], [8.784, 2.157, 20.859], [2.355, 7.417, 15.086], [9.929, 0.463, 19.224], [3.536, 2.159, 20.863], [7.576, 3.813, 19.003], [10.194, 3.902, 21.352], [3.528, 1.999, 18.684], [2.296, 5.519, 16.759], [0.94, 3.827, 17.145], [8.854, 2.26, 18.778], [6.059, 9.151, 21.06], [9.941, 5.355, 12.98], [10.082, 3.906, 19.208], [3.535, 9.15, 20.866], [3.572, 3.902, 22.821], [8.781, 5.651, 20.867], [2.28, 5.651, 22.452], [3.244, 9.132, 18.72], [2.318, 6.386, 12.218], [8.657, 9.336, 18.628], [2.28, 9.15, 22.45], [0.851, 0.491, 17.496], [8.823, 0.404, 22.814], [8.821, 7.402, 22.825], [7.529, 9.15, 22.448], [7.454, 0.876, 18.115], [10.197, 0.402, 21.346], [6.382, 3.901, 22.873], [3.532, 5.651, 20.865], [7.531, 2.153, 22.444], [3.571, 7.401, 22.82], [4.947, 0.402, 21.349], [6.384, 0.404, 22.873], [1.132, 3.9, 22.879], [3.286, 5.612, 18.741], [7.529, 5.65, 22.45], [10.182, 7.568, 15.294], [6.128, 4.126, 17.7], [1.134, 0.403, 22.873], [1.131, 7.404, 22.883], [6.381, 7.402, 22.876], [2.134, 0.433, 19.021], [6.923, 0.628, 15.466], [9.676, 9.805, 17.008], [4.943, 3.902, 21.348], [8.783, 9.148, 20.865], [7.39, 8.63, 17.312], [9.521, 7.538, 19.1], [0.809, 2.154, 21.06], [4.944, 7.4, 21.349], [1.698, 9.191, 17.185], [3.776, 6.076, 15.306], [4.689, 5.508, 17.155], [2.275, 3.861, 18.76], [0.966, 7.985, 13.433], [1.543, 3.841, 12.657], [7.389, 2.552, 13.99], [0.044, 0.697, 12.516], [5.182, 2.112, 17.304], [2.171, 2.013, 17.02], [5.403, 7.166, 15.353], [0.24, 10.019, 14.241], [7.444, 4.713, 13.557], [8.573, 9.223, 15.075]]}, "structure_after_r2SCAN": {"cell_angstrom": [10.5, 10.5, 28.0], "elements": "Si Si O O Si O O Si O Si Si Si O O O O Si Si O O O O Si O O O O O Si O Si O O O O O Si O Si O Si O O O O O O O O O Si O Si Si Si Si O Si O O O O O Si Si O O O O O O Si O Hf O Hf O O O O O O O O O Hf O Hf Hf O O O O O O Hf Hf O Hf Hf O O O O O O Hf Hf O Hf Hf Hf O O Hf O Hf O O Hf O Hf O O Hf Hf O Hf O O O O O O Hf O O O O Hf O Hf O O Dy O Dy La O O O O O La", "tags": "0110000100011010001011010101101001010110101110000001011100011110110101012221211111212112122112121111211222211121222122222222121122211122112211111111111111", "positions_angstrom": [[4.136, 7.156, 6.316], [7.411, 0.301, 11.341], [10.232, 2.468, 16.974], [8.192, 3.64, 8.635], [0.783, 10.255, 5.968], [3.46, 0.611, 9.001], [5.888, 6.121, 8.535], [2.859, 4.91, 12.408], [10.328, 5.417, 7.913], [1.398, 2.364, 6.462], [1.23, 7.497, 5.888], [8.365, 5.447, 12.351], [7.899, 9.428, 10.594], [1.045, 3.868, 6.038], [2.478, 2.818, 9.814], [9.166, 0.664, 8.834], [3.33, 0.616, 7.393], [4.938, 7.411, 8.932], [3.763, 4.936, 13.73], [4.761, 0.127, 6.854], [7.378, 3.166, 16.172], [9.723, 2.888, 13.38], [5.347, 4.935, 7.513], [3.304, 1.1, 11.652], [4.253, 4.158, 8.422], [8.196, 0.527, 12.76], [7.31, 9.97, 7.07], [1.488, 6.611, 9.762], [8.883, 8.14, 10.932], [4.71, 5.647, 6.197], [8.428, 3.135, 10.155], [0.608, 2.029, 7.843], [0.932, 1.259, 5.333], [1.071, 0.687, 10.098], [3.703, 7.352, 7.875], [3.735, 4.66, 11.076], [5.804, 9.42, 7.138], [5.015, 2.524, 10.367], [0.22, 4.175, 13.518], [8.168, 1.87, 6.688], [10.481, 1.524, 9.202], [9.794, 10.191, 6.565], [7.643, 1.785, 10.61], [5.797, 0.21, 11.436], [2.06, 8.796, 11.373], [0.265, 6.257, 5.444], [1.03, 7.616, 7.517], [5.348, 8.243, 6.07], [2.071, 10.156, 6.987], [5.714, 8.797, 8.642], [7.937, 3.423, 7.061], [10.011, 2.675, 10.229], [8.584, 0.428, 7.312], [2.622, 1.243, 10.188], [3.908, 3.601, 9.889], [2.52, 7.4, 10.786], [6.418, 3.913, 6.884], [10.377, 4.962, 6.351], [2.784, 7.264, 5.46], [4.111, 7.351, 10.325], [9.855, 8.748, 12.052], [8.216, 4.368, 11.115], [5.482, 2.31, 12.993], [0.256, 6.779, 8.682], [4.932, 1.565, 11.721], [8.07, 6.907, 11.657], [2.973, 2.084, 6.764], [9.559, 7.548, 9.516], [0.846, 8.879, 5.117], [0.759, 4.359, 15.001], [8.918, 4.305, 6.106], [6.721, 1.662, 16.632], [3.739, 0.666, 22.589], [10.359, 7.663, 21.126], [6.225, 2.414, 20.826], [9.03, 5.867, 18.509], [6.223, 5.913, 20.833], [2.308, 7.511, 18.513], [4.752, 0.618, 19.053], [4.928, 7.55, 18.955], [4.952, 4.164, 18.979], [4.583, 9.257, 16.99], [0.974, 9.412, 20.833], [10.466, 5.869, 17.16], [0.972, 5.914, 20.839], [1.194, 7.5, 16.567], [7.354, 6.182, 17.455], [2.446, 2.414, 22.218], [5.879, 7.786, 17.05], [8.988, 4.162, 22.594], [8.949, 2.419, 20.63], [2.478, 7.652, 14.937], [10.089, 0.72, 18.994], [3.702, 2.421, 20.634], [7.74, 4.076, 18.762], [10.359, 4.163, 21.123], [3.666, 2.258, 18.465], [2.448, 5.756, 16.588], [1.079, 4.072, 17.002], [9.001, 2.506, 18.555], [6.224, 9.412, 20.83], [9.96, 5.49, 12.851], [10.244, 4.147, 18.97], [3.7, 9.411, 20.637], [3.737, 4.163, 22.592], [8.946, 5.912, 20.637], [2.445, 5.912, 22.222], [3.392, 9.398, 18.502], [2.349, 6.458, 12.18], [8.812, 9.597, 18.409], [2.445, 9.412, 22.221], [0.999, 0.744, 17.261], [8.988, 0.666, 22.584], [8.986, 7.663, 22.596], [7.694, 9.412, 22.218], [7.579, 1.124, 17.94], [10.362, 0.664, 21.117], [6.547, 4.162, 22.644], [3.696, 5.912, 20.636], [7.696, 2.414, 22.214], [3.736, 7.662, 22.591], [5.112, 0.664, 21.119], [6.549, 0.665, 22.644], [1.296, 4.162, 22.65], [3.46, 5.861, 18.533], [7.694, 5.912, 22.221], [10.281, 7.775, 15.159], [6.294, 4.391, 17.47], [1.299, 0.664, 22.644], [1.296, 7.665, 22.653], [6.546, 7.664, 22.646], [2.279, 0.703, 18.789], [7.013, 0.817, 15.314], [9.794, 10.076, 16.782], [5.108, 4.163, 21.118], [8.948, 9.409, 20.636], [7.518, 8.89, 17.113], [9.689, 7.798, 18.854], [0.974, 2.415, 20.83], [5.109, 7.661, 21.12], [1.824, 9.437, 17.01], [3.902, 6.312, 15.117], [4.85, 5.77, 16.926], [2.435, 4.113, 18.587], [1.04, 8.126, 13.323], [1.563, 3.923, 12.552], [7.426, 2.69, 13.866], [0.157, 0.906, 12.49], [5.298, 2.365, 17.094], [2.314, 2.285, 16.802], [5.532, 7.412, 15.12], [0.448, 10.188, 14.129], [7.46, 4.868, 13.516], [8.63, 9.394, 14.894]]}, "notes_on_the_results": {"known_limit": "Where our DFT code holds a lanthanide's 4f shell in the core, it uses pslibrary's PAW files with an added f projector. That projector was set by agreement with VASP, so a repeat in VASP isn't wholly independent. "}, "run_times": ["melt and quench of 2 cells with the learned potential PET-MAD, 64 runs (154 atoms): 1,974 to 5,751 s each on 4 vCPUs (AMD EPYC, Intel Xeon).", "r²SCAN relaxation in our DFT code, 128 runs (154 atoms): 101 to 719 s each on 16 vCPUs (AMD EPYC, Intel Xeon).", "HSE06 single point in our DFT code, 4 runs (154 atoms): 476 to 935 s each on 16 vCPUs (AMD EPYC, Intel Xeon)."]}